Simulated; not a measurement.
{"formula": "Co2FeGe", "space_group": "Fm-3m", "property": "relaxed structure and ground state", "method": {"name": "optB86b-vdW", "program": "VASP 6.6.1", "in_general": "The crystal is relaxed with density functional theory in VASP, a plane-wave PAW code, using optB86b-vdW, a nonlocal van der Waals functional, with spin. DFT starts from a learned potential's guess (PET-MAD or PET-OMat) where that lies near the starting structure, and from the starting structure too where the guess goes far. A few collinear magnetic orders are tried wherever a moment survives, and the relaxation keeps the starting symmetry unless such an order lowers it. All this is at 0 K, for perfectly ordered crystals, without zero-point energy, spin–orbit coupling or a Hubbard U. VASP gives the energies, forces and stresses, and our own optimiser moves the atoms and the cell, with the stress corrected for the finite cutoff.", "caveats": ["This functional's exchange is a GGA's, which makes a magnetic insulator's gap far too narrow, or closes it. In our test rev-vdW-DF2 gave NiCl₂ 1.0 eV, where HSE06 gave 4.2."]}, "notes": ["This functional's exchange is a GGA's, which makes a magnetic insulator's gap far too narrow, or closes it. In our test rev-vdW-DF2 gave NiCl₂ 1.0 eV, where HSE06 gave 4.2."], "structure": {"cell": {"a": 5.691}, "sites": [["Co", "8c", 0.25, 0.25, 0.25], ["Fe", "4a", 0, 0, 0], ["Ge", "4b", 0.5, 0.5, 0.5]], "relaxed_in": "optB86b-vdW", "starting_structure": "a calculated one from the Materials Project", "before_relaxation": {"space_group": "Fm-3m", "cell": {"a": 5.703}, "sites": [["Co", "8c", 0.25, 0.25, 0.25], ["Fe", "4a", 0, 0, 0], ["Ge", "4b", 0.5, 0.5, 0.5]]}}, "values": {"volume_Å3_per_atom": 11.52, "density_g_per_cm3": 8.88, "band_gap_eV": 0.0, "magnetic_order": "ferromagnetic", "net_spin_moment_μB_per_formula_unit": 5.52, "largest_atomic_spin_moment_μB": 2.81}, "notes_on_the_results": {"notes": ["Relaxed Co₂FeGe: space group Fm-3m, 4 atoms in the primitive cell, 11.52 Å³ per atom, 8.88 g/cm³", "Neighbours: Co has 4 Ge at 2.46 Å, 4 Fe at 2.46 Å and 6 Co at 2.85 Å. Fe has 8 Co at 2.46 Å and 6 Ge at 2.85 Å. Ge has 8 Co at 2.46 Å and 6 Fe at 2.85 Å.", "Elemental Fe couldn't be calculated in optB86b-vdW, so there is no formation energy.", "Magnetism: ferromagnetic, with a net moment of 5.52 μB per formula unit (μ₀M = 1.396 T). The moments within atomic spheres, whose radii are about 0.4 of each atom's shortest bond and so grow with it, are Co 1.37, Fe 2.81 μB.", "This is the lowest state found from nine collinear starts. On the structure relaxed from parallel spins, rougher runs with fewer k-points give the states these energies in meV per Co or Fe atom, by the share of pairs that are opposed: parallel, 0; 1/4 of Co–Fe at 2.46 Å and 1/3 of Co–Co at 2.85 Å (1.0 μB on Co), +76; 1/4 of Co–Fe at 2.46 Å and half of Co–Co at 2.85 Å (1.0 μB on Co), +88. With each relaxed and with the full k-points, the best other state of short period lies 79 meV per Co or Fe atom higher. An order that turns over less often, as with two layers up and two down, or unevenly, as with one spin in four, lies closer to parallel spins, at +62 meV per Co or Fe atom with the full k-points, but isn't counted as the best other state. The list leaves out further states, from +129 up.", "Band gap (optB86b-vdW): none, so it is a metal. The density of states at the Fermi level, averaged over about 0.1 eV, is 0.82 per eV per atom. Its spin polarisation is 54%, in favour of the minority spin."]}, "run_times": {"this_calculation": ["VASP, optB86b-vdW single point, 10 runs: from 21 s (4 atoms, 5×5×5 k-mesh, spin-polarised, light settings) to 5.4 min (8 atoms, 500 k-points, spin-polarised) on 16 vCPUs, summing to 18 min.", "VASP, optB86b-vdW single point, 2 runs (16 atoms, spin-polarised): 4.5 min (128 k-points, light settings) and 12 min (240 k-points) on 32 vCPUs (AMD EPYC).", "The learned potential PET-OMat, finite-difference Hessian to precondition DFT's relaxation, 5 runs: from 8 s (4 atoms) to 13 s (16 atoms) on 4 vCPUs, summing to 56 s.", "VASP, optB86b-vdW relaxation, 4 runs (spin-polarised): from 1.7 min (4 atoms, 432 k-points, 3 steps) to 11 min (8 atoms, 216 k-points, 5 steps) on 16 vCPUs, summing to 25 min.", "VASP, optB86b-vdW relaxation (16 atoms, 108 k-points, spin-polarised, 6 steps): 23 min on 32 vCPUs (AMD EPYC).", "VASP, optB86b-vdW single point with band energies (4 atoms, 13×13×13 k-mesh, bands at 96 k-points, spin-polarised): 1.7 min on 16 vCPUs (Intel Xeon).", "Together these used 33 vCPU-hours."]}}